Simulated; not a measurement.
{"formula": "NbMo8", "space_group": "I4/mmm", "property": "relaxed structure and formation energy", "method": {"name": "r²SCAN", "program": "dft", "known_error": "On alloys and other crystals with few anions or none in our tests, it missed measured formation enthalpies by 0.05 eV per atom and volumes by 1.5% on average. Its competing phases and elements may have used any of our builds. Put on one zero, their energies agreed within 0.13 meV per atom in nine of ten, but about one magnetic run in fifty ended in another state."}, "notes": ["A learned potential took the relaxation's first steps, and DFT finished it. No distortion of lower symmetry was looked for, except any that an order of spins or orbitals brings, so the crystal may be unstable against one.", "The hull is built from a list of measured and predicted phases of these elements, in the same method. Most of those were relaxed by a learned potential and then loosely by DFT, which in a few left the potential's cell as it was.", "In our tests the cohesive energies of 22 transition metals missed by 0.4 eV per atom on average, and a compound carries its elements' errors in proportion.", "The states at the Fermi level are averaged over about 0.1 eV.", "A label such as Mo1 counts that element's sites, in the structure's order.", "The formation energy is relative to bcc Nb and bcc Mo.", "Our list of phases has no other structure of this formula, so none was compared."], "values": {"formation_energy_eV_per_atom": -0.041, "energy_above_hull_meV_per_atom": 2, "cohesive_energy_eV_per_atom": 5.76, "band_gap_eV": 0.0, "states_at_fermi_level_per_eV_per_atom": 0.45, "unenhanced_sommerfeld_coefficient_mJ_per_K2_per_mol_of_atoms": 1.05, "density_g_per_cm3": 9.99, "volume_Å3_per_atom": 15.89, "magnetic_order": "none", "dimensions_of_bonding": 3, "is_polar": false, "nearest_neighbours_Å": {"Mo–Mo": 2.69, "Nb–Mo": 2.77}, "neighbours": {"Nb": "12 Mo (8 at 2.77 and 4 at 3.18 Å) and 2 Nb at 3.17 Å", "Mo1": "12 Mo (6 at 2.69 to 2.75 and 6 at 3.15 to 3.21 Å) and 2 Nb at 2.77 Å", "Mo2": "13 Mo (8 at 2.73 to 2.75 and 5 at 3.14 to 3.17 Å) and 1 Nb at 3.18 Å"}, "lowest_mixture_of_other_formulas": [{"formula": "NbMo7", "space_group": "P4/mmm", "share_of_atoms": 0.778, "formation_energy_eV_per_atom": -0.048, "structure_is_from": "OQMD"}, {"formula": "NbMo15", "space_group": "Pm-3m", "share_of_atoms": 0.222, "formation_energy_eV_per_atom": -0.026, "structure_is_by_analogy": true}], "energy_above_that_mixture_meV_per_atom": 2}, "structure": {"cell": {"a": 9.503, "c": 3.167}, "sites": [["Nb", "2a", 0, 0, 0], ["Mo", "8h", 0.331, 0.331, 0], ["Mo", "8i", 0.3346, 0, 0]], "relaxed_in": "r²SCAN", "before_relaxation": {"source": "a calculated one from the Open Quantum Materials Database", "space_group": "I4/mmm", "cell": {"a": 9.531, "c": 3.176}, "sites": [["Nb", "2a", 0, 0, 0], ["Mo", "8h", 0.3312, 0.3312, 0], ["Mo", "8i", 0.3345, 0, 0]]}}, "notes_on_the_results": {"notes": ["The relaxed crystal is itself among the listed phases, one from OQMD.", "No lower state came from starting with parallel spins."]}, "run_times": {"relaxation_and_ground_state": ["The learned potential PET-MAD, first guess at the structure, which DFT may not use (9 atoms): 12 s on 4 vCPUs (Intel Xeon).", "r²SCAN single point, 5 runs (9 atoms): from 8 s (81 k-points, spin-polarised) to 15 s (375 k-points, spin-polarised, light settings) on 4 vCPUs (AMD EPYC), summing to 57 s.", "r²SCAN relaxation (9 atoms, 375 k-points, 5 steps): 7 s on 16 vCPUs (AMD EPYC).", "r²SCAN single point with band energies (9 atoms, 375 k-points, bands at 159 k-points): 10 s on 16 vCPUs (AMD EPYC).", "Together these used 9.1 vCPU-minutes."]}}